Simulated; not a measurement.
{"formula": "Cs5As2Br12", "space_group": "R-3m", "property": "lattice thermal conductivity", "of": {"temperature_K": 300}, "method": {"name": "the phonons' Boltzmann equation with three-phonon, four-phonon and isotope scattering but none by electrons, and wave-like tunnelling between branches, on forces from r²SCAN+rVV10", "program": "The DFT code, phono3py 4.13 and FourPhonon 1.3, with our own scripts for the force constants", "known_error": "In our test on six metals, against the lattice's part in published calculations that have the electrons' scattering, three came within 15% and three were about 2 to 4 times too high, and four carbides and nitrides that we checked for their high values were 4 to 9 times too high."}, "notes": ["The crystal is taken as perfectly ordered, and any mixing of its elements on one kind of site, as in a solid solution, would usually lower the conductivity, and greatly if their masses differ widely.", "The conductivity is a mean over directions, for the perfect lattice as it is at 0 K, whether or not that survives to this temperature.", "The force constants were fitted to the forces in 74 randomly displaced supercells, without the long-range forces of Born charges, which need a gap.", "The strongest bonds set the cubic forces' share, which says little of a loosely held atom.", "The carriers' medians are weighted by the heat that each mode carries, and that of the free path needn't be the product of the other two. These medians follow whichever modes still carry the heat, so more scattering can raise them.", "Branches are counted from the lowest at each wavevector.", "The phonons' mesh has 441 wavevectors, and a listed mode's share of the heat is that of all its equivalent wavevectors together. The modes nearest Γ also stand for the longer waves that the mesh misses, so their shares, and those of the lowest frequencies, depend on the mesh.", "Tunnelling between branches is in the conductivity, and is left out of the shares of the heat and of the medians.", "An element's sites are numbered in the order in which the structure lists them.", "The heat capacity and the diffusivity too are the vibrations' alone.", "The supercells' electrons are smeared by 0.2 eV, which weakens any anomaly that comes from the Fermi surface.", "Wavevectors q are in the reciprocal axes of the conventional cell."], "caution": "Some of these results are doubtful; see the notes after them.", "structure": {"cell": {"a": 7.571, "c": 44.367}, "sites": [["Cs", "3a", 0, 0, 0], ["Cs", "6c", 0, 0, 0.2015], ["Cs", "6c", 0, 0, 0.4012], ["As", "6c", 0, 0, 0.0979], ["Br", "18h", 0.1602, 0.8398, 0.1311], ["Br", "18h", 0.1665, 0.8335, 0.7296]], "relaxed_in": "r²SCAN+rVV10", "starting_structure": "a calculated one from the Alexandria database"}, "values": {"conductivity_W_per_m_K": 0.31, "conductivity_by_axis_W_per_m_K": {"a": 0.33, "b": 0.33, "c": 0.28}, "isotopically_pure_conductivity_W_per_m_K": 0.32, "conductivity_in_100_nm_grains_W_per_m_K": 0.28, "conductivity_by_axis_within_one_100_nm_grain_W_per_m_K": {"a": 0.31, "b": 0.31, "c": 0.23}, "frequency_below_which_heat_is_carried_in_100_nm_grains_cm-1": {"50%": 19, "90%": 74}, "percent_of_heat_by_the_lowest_three_branches_in_100_nm_grains": 63, "lattice_thermal_diffusivity_mm2_per_s": 0.3, "isochoric_heat_capacity_MJ_per_m3_K": 1.05, "heat_carriers": {"median_free_path_nm": 8.6, "median_speed_km_per_s": 1.1, "median_lifetime_ps": 6.7, "percent_of_heat_capacity_that_carries_half_the_heat": 0.7}, "frequency_below_which_heat_is_carried_cm-1": {"50%": 18, "90%": 57}, "percent_of_heat_by_frequency_cm-1": {"0 to 20": 59, "20 to 40": 27, "40 to 60": 5, "60 to 80": 1, "80 to 100": 0, "100 to 120": 0, "120 to 140": 1, "140 to 160": 1, "160 to 180": 2, "over 180": 4}, "percent_of_heat_by_branch": {"1": 24, "2": 21, "3": 24, "4": 5, "5": 8, "6": 2, "7 to 57": 17}, "modes_that_carry_the_most_heat": [{"branch": 3, "at": "q = (0, 0, 1/3)", "equivalent_wavevectors": 2, "frequency_cm-1": 6, "speed_km_per_s": 2.3, "lifetime_ps": 120, "percent_of_heat": 4.6}, {"branch": 1, "at": "q = (0, 1/7, 1/3)", "equivalent_wavevectors": 6, "frequency_cm-1": 10, "speed_km_per_s": 1.4, "lifetime_ps": 23, "percent_of_heat": 3.3}, {"branch": 1, "at": "q = (1/7, 0, 1/3)", "equivalent_wavevectors": 6, "frequency_cm-1": 9, "speed_km_per_s": 1.4, "lifetime_ps": 24, "percent_of_heat": 3.2}, {"branch": 3, "at": "q = (1/7, 0, 0)", "equivalent_wavevectors": 6, "frequency_cm-1": 17, "speed_km_per_s": 2.3, "lifetime_ps": 7.6, "percent_of_heat": 3.0}, {"branch": 3, "at": "q = (1/7, 0, 1/3)", "equivalent_wavevectors": 6, "frequency_cm-1": 18, "speed_km_per_s": 2.2, "lifetime_ps": 7.7, "percent_of_heat": 2.7}, {"branch": 3, "at": "q = (0, 1/7, 1/3)", "equivalent_wavevectors": 6, "frequency_cm-1": 17, "speed_km_per_s": 2.2, "lifetime_ps": 7.7, "percent_of_heat": 2.6}, {"branch": 2, "at": "q = (1/7, 0, 0)", "equivalent_wavevectors": 6, "frequency_cm-1": 10, "speed_km_per_s": 1.3, "lifetime_ps": 20, "percent_of_heat": 2.6}, {"branch": 2, "at": "q = (1/7, 0, 2/3)", "equivalent_wavevectors": 6, "frequency_cm-1": 12, "speed_km_per_s": 1.4, "lifetime_ps": 19, "percent_of_heat": 2.1}], "heat_capacity_weighted_anharmonic_linewidth_percent_of_frequency": 7.1, "cubic_forces_at_classical_thermal_displacements_percent_of_harmonic": 28, "four_phonon_percent_of_heat_carrying_phonons_scattering": 10, "tunnelling_percent_of_conductivity": 31}, "ground_state": {"method": "r²SCAN+rVV10", "program": "dft", "energy_above_hull_meV_per_atom": 50, "magnetic_order": "none"}, "notes_on_the_results": {"notes": ["In r²SCAN+rVV10 the crystal has no gap, or one of under 0.1 eV. Heat that electrons carry, which is most of a good metal's, is left out, and so is their scattering of phonons. In our test, InAs, InSb and black phosphorus, whose calculated gaps are under 0.1 eV, came within 13% of their measured conductivities. Cu, TiC and θ-TaN came within 15% of the lattice's part in published calculations that have that scattering, but W was 4 times as high. Al was about 2 to 3.5 times as high as published even without it. TiN, HfN, TaC and NbC, which were checked for their high values, were 4 to 9 times as high as published lattice parts.", "The conductivity would be 8% higher without four-phonon scattering, and unchanged in the relaxation-time approximation.", "Our own correction for the longest sound waves, which phono3py's mesh samples poorly, gives 4% of the conductivity.", "The grains' walls are taken to scatter every phonon. The conductivity in grains includes 0.10 W/(m K) of tunnelling, which was calculated again with the walls' scattering added to the modes' widths. The values by axis within one grain include tunnelling.", "Tunnelling isn't calculated again for the mean values without four-phonon scattering and with one isotope of each element, but is held at 0.10 W/(m K).", "By the fitted force constants, the lowest optical mode at Γ is 21 cm⁻¹, moving the atoms mostly perpendicular to c, with 58% of its kinetic energy on Br (29% on Br2 and 29% on Br1), 32% on Cs (21% on Cs3 and 10% on Cs2) and 10% on As; and the lowest mode of the waves that double the cell, at q = (0, 0, 3/2), is 9 cm⁻¹, moving the atoms mostly perpendicular to c, with 58% of its kinetic energy on Br (35% on Br1 and 23% on Br2) and 33% on Cs (18% on Cs2 and 15% on Cs3). Under 40 cm⁻¹ the fit can be off by tens of cm⁻¹, and can hide a weak instability. A mode can be low because its atoms are heavy, so these shares needn't show which atom is held most loosely.", "At 300 K its phonons are strongly damped. Heat then also shifts their frequencies, which is left out, and can change the value by a third or more.", "A separate calculation of its harmonic spectrum, by frozen waves, found no imaginary mode at its own wavevectors.", "The remaining notes are on the crystal's structure and ground state.", "The crystal's relaxation began in space group C2/m with 19 atoms in the primitive cell, and ended within 0.03 Å of the higher symmetry of space group R-3m.", "In our runs, under 1% of the halogen-rich crystals that began from a measured structure were metals without moments. So the real crystal may distort, split its valences or take moments, and have a gap, though HSE06 seldom opened one in such a metal's own structure."]}, "run_times": {"this_property": ["Drawing of randomly displaced supercells: 1 s on 4 vCPUs (AMD EPYC).", "r²SCAN+rVV10 single point, 78 runs: from 13 s (57 atoms, 2×2×2 k-mesh) to 3.3 min (95 atoms, 16 k-points) on 16 vCPUs, summing to 91 min.", "phono3py and FourPhonon, phonon Boltzmann transport with three-phonon scattering and randomly sampled four-phonon processes, after a fit of force constants to given forces (19 atoms, 441 three-phonon q-points): 6.8 min on 16 vCPUs (AMD EPYC).", "Together these used 26 vCPU-hours."]}}